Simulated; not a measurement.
{"formula": "Ba(BrO3)2", "space_group": "C2/c", "property": "Seebeck coefficient against doping and temperature", "of": {"carriers": "electrons"}, "method": {"name": "Boltzmann equation at a constant relaxation time, on r²SCAN's bands with spin–orbit coupling", "program": "The DFT code and BoltzTraP2 26.3.1", "known_error": "In our only tests with gaps over 1 eV in r²SCAN, on three oxides and TiCoSb, whose gaps reach 2.2 eV, it fell short of all 14 measured coefficients, typically by a third."}, "notes": ["BoltzTraP2 interpolated the bands from 164 k-points that symmetry leaves distinct, and misses further points near the edges by about 1 meV.", "Each mass is that of one parabolic band with as many electrons and the same conductivity or Seebeck coefficient.", "While one sign of carrier conducts, the coefficient depends on how the relaxation time changes with energy, and not on its length. The second set of values has scattering in proportion to the density of states, which in doped crystals missed measurements by more, nearly always falling short, and sometimes had the wrong sign.", "The highest power factor is sought among the dopings of 10¹⁷ to 10²¹ per cm³ that give the coefficient the carriers' own sign, and leave the Fermi level within 0.5 eV of the gap.", "Doping only moves the Fermi level in the static crystal's bands, which is crude at 10²¹ per cm³. Phonon drag and polarons are left out, and whether the crystal can be so doped or so heated isn't calculated.", "The remaining notes are on the crystal's structure and ground state.", "The gap in r²SCAN is typically 20 to 30% too narrow, by our tests."], "caution": "Some of these results are doubtful; see the notes after them.", "values": {"net_doping_per_cm3": [1e+18, 1e+19, 1e+20, 1e+21], "seebeck_coefficient_microvolt_per_K": {"300 K": [-661, -463, -265, -79], "600 K": [-719, -521, -323, -127], "900 K": [-751, -553, -354, -157]}, "seebeck_coefficient_with_scattering_by_density_of_states_microvolt_per_K": {"300 K": [-645, -447, -250, -75], "600 K": [-711, -513, -315, -123], "900 K": [-740, -542, -343, -143]}, "seebeck_coefficient_by_axis_microvolt_per_K": {"best conducting": {"300 K": [-667, -469, -271, -88], "600 K": [-728, -530, -332, -135], "900 K": [-758, -560, -361, -161]}, "second": {"300 K": [-646, -448, -249, -51], "600 K": [-692, -494, -295, -94], "900 K": [-726, -527, -329, -134]}, "third": {"300 K": [-662, -464, -266, -67], "600 K": [-713, -514, -316, -119], "900 K": [-760, -561, -364, -176]}}, "conductivity_over_relaxation_time_1e18_per_ohm_m_s": {"300 K": [0.017, 0.17, 1.7, 15], "600 K": [0.015, 0.15, 1.5, 14], "900 K": [0.014, 0.14, 1.4, 13]}, "conductivity_over_relaxation_time_by_axis_1e18_per_ohm_m_s": {"best conducting": {"300 K": [0.036, 0.36, 3.6, 35], "600 K": [0.034, 0.34, 3.4, 33], "900 K": [0.032, 0.32, 3.2, 30]}, "second": {"300 K": [0.015, 0.15, 1.4, 10], "600 K": [0.011, 0.11, 1.1, 8.3], "900 K": [0.0086, 0.086, 0.84, 6.9]}, "third": {"300 K": [0.0012, 0.012, 0.12, 1.1], "600 K": [0.0011, 0.011, 0.1, 0.9], "900 K": [0.00093, 0.0093, 0.092, 0.84]}}, "fermi_level_above_the_conduction_band_bottom_eV": {"300 K": [-0.14, -0.08, -0.02, 0.08], "600 K": [-0.33, -0.21, -0.09, 0.07], "900 K": [-0.53, -0.35, -0.17, 0.04]}, "conductivity_mass_in_electron_masses": {"300 K": [1.6, 1.6, 1.6, 1.8], "600 K": [1.8, 1.8, 1.8, 2.0], "900 K": [2.0, 2.1, 2.1, 2.2]}, "seebeck_mass_in_electron_masses": {"300 K": [3.7, 3.7, 3.6, 2.8], "600 K": [2.9, 2.9, 2.8, 2.4], "900 K": [2.5, 2.5, 2.4, 2.2]}, "highest_power_factor_over_relaxation_time_1e10_W_per_m_K2_s": {"300 K": 15, "600 K": 25, "900 K": 32}, "doping_at_that_power_factor_per_cm3": {"300 K": 3e+20, "600 K": 5e+20, "900 K": 7e+20}, "seebeck_coefficient_at_that_power_factor_microvolt_per_K": {"300 K": -171, "600 K": -178, "900 K": -183}, "gap_of_these_bands_eV": 4.87}, "structure": {"cell": {"a": 12.352, "b": 7.994, "c": 8.582, "beta": 129.47}, "sites": [["Ba", "4e", 0, 0.1473, 0.25], ["Br", "8f", 0.1908, 0.4864, 0.6863], ["O", "8f", 0.0975, 0.3397, 0.087], ["O", "8f", 0.1435, 0.052, 0.6505], ["O", "8f", 0.1894, 0.4055, 0.5059]], "relaxed_in": "r²SCAN", "starting_structure": "a measured one from the Crystallography Open Database"}, "ground_state": {"method": "r²SCAN", "program": "dft", "energy_above_hull_meV_per_atom": 119, "magnetic_order": "none"}, "notes_on_the_results": {"notes": ["The bands have a gap of 4.87 eV, against a gap of 4.88 eV without spin–orbit coupling.", "Within 0.3 eV of their bottom, the conduction bands have minima at the zone-boundary point k = (0.5, 0.5, 0) (one valley) and at the zone-boundary point k = (1, 0, 0) (one valley, 0.27 eV higher). Here k is in the reciprocal axes of the conventional cell. Valleys with a barrier of under 15 meV between them count as one.", "The values without an axis are for grains of all orientations side by side. In so low a symmetry the axes are the conductivity's principal ones, which are found anew at each doping and temperature. It can conduct under 5% as well along the third as it does at best, so the coefficient there is of little use."]}, "run_times": {"this_property": ["r²SCAN+SOC single point with band energies, 2 runs (18 atoms, 3×3×3 k-mesh): 26 s (bands at 39 k-points) and 76 s (bands at 153 k-points) on 16 vCPUs (Intel Xeon).", "BoltzTraP2, band interpolation and Boltzmann transport (18 atoms, 23 bands, 164 irreducible k-points): 6 s on 4 vCPUs (AMD EPYC).", "BoltzTraP2, band interpolation and search for valleys (18 atoms, 23 bands, 164 irreducible k-points): 2 s on 4 vCPUs (AMD EPYC).", "Together these used 28 vCPU-minutes."]}}